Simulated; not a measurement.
{"formula": "Mo3SeCl7", "space_group": "Cm", "property": "refractive index and optical absorption", "method": {"name": "r²SCAN+U+rVV10 by independent particles, moved to HSE06's gap, without excitons, local fields, phonons or spin–orbit coupling", "program": "dft", "known_error": "We have no test on magnets, and in our tests on 54 other crystals with direct gaps over 1.2 eV, it missed the refractive index measured below the gap by 3% on average."}, "notes": ["In a magnet one shift for all transitions is crude, and those within an ion's own shell, which colour many such crystals, are missing. Local fields would lower the index and the absorption most for light polarised perpendicular to its layers. In our tests on four layered semiconductors, that index less the one within the layers was 0.2 to 0.6 too high, so a large birefringence may be half the real one, and a small one many times too small or of the wrong sign.", "The onsets share the error of HSE06's gap. In our one test on a magnet of a 4d or 5d metal HSE06's gap was about 2 eV wider than the measured one, and in 44 magnetic insulators of 3d metals it missed by 0.7 eV on average.", "The remaining notes are on the crystal's structure and ground state.", "r²SCAN+U+rVV10 can choose the wrong magnetic order, or give one to a crystal that really has none."], "caution": "The crystal's structure or ground state is in some doubt; see the notes after the results.", "structure": {"cell": {"a": 12.433, "b": 6.778, "c": 8.576, "beta": 135.34}, "sites": [["Mo", "2a", 0, 0, 0], ["Mo", "4b", 0.2442, 0.2096, 0.0066], ["Se", "2a", 0.0166, 0, 0.717], ["Cl", "2a", 0.4607, 0, 0.272], ["Cl", "2a", 0.5686, 0, 0.794], ["Cl", "2a", 0.9403, 0, 0.2313], ["Cl", "4b", 0.203, 0.2445, 0.2473], ["Cl", "4b", 0.3001, 0.2425, 0.7821]], "relaxed_in": "r²SCAN+U+rVV10 (U = 2.7 eV on Mo)", "starting_structure": "a calculated one from the Alexandria database"}, "values": {"refractive_index_at_long_wavelengths": 2.41, "electronic_permittivity": 5.81, "refractive_index_at_589_nm": 2.78, "refractive_index_at_589_nm_by_polarisation": {"nearly perpendicular to the ab plane": 2.44, "at 8° from a": 2.66, "along b": 3.18}, "birefringence_at_long_wavelengths": 0.307, "birefringence_at_589_nm": 0.742, "abbe_number": null, "onset_of_direct_absorption_at_1_per_μm_eV": 2.2, "onset_above_band_gap_eV": 0.01, "onset_of_direct_absorption_at_10_per_μm_eV": 2.58, "direct_absorption_at_589_nm_per_μm": 0, "efficiency_of_an_ideal_solar_cell_0.5_μm_thick_by_direct_absorption_percent": 18.1}, "ground_state": {"method": "r²SCAN+U+rVV10", "program": "dft", "energy_above_hull_meV_per_atom": 165, "magnetic_order": "antiferromagnetic"}, "notes_on_the_results": {"notes": ["Every transition is moved down by 0.41 eV, which makes the least direct gap 2.20 eV, as in HSE06. That is also its band gap, to within 0.02 eV.", "The transition across r²SCAN+U+rVV10's least direct gap is weak: its Kane energy 2|p|²/m is 0.06 eV, as a mean over polarisations. The first transition at that point whose mean Kane energy is 1 eV or more lies 1.12 eV higher.", "Some polarisation reaches 1 per μm at 2.20 eV, and at 2.29 eV all of them do, a spread of 0.09 eV. The first polarisation lies along b and the last nearly perpendicular to the ab plane, 90° apart.", "Up to 9 eV, the mean ε₂, smoothed by 0.1 eV, has peaks of 5.6 at 2.7 eV, 4.1 at 3.9 eV, 6.0 at 5.0 eV and 4.9 at 6.1 eV.", "The mean index rises by 0.6697 from 656 to 486 nm, for an Abbe number of 2.7, which doesn't count, since the crystal absorbs at or near those wavelengths.", "Sunlight (AM1.5G) offers 10.8 mA/cm² above the band gap of 2.19 eV, of which a film 500 nm thick on a mirror, with no reflection at its front, absorbs 10.4. With only the radiative loss of a perfect absorber with that gap, a film's efficiency would be 18.1%.", "The remaining notes are on the crystal's structure and ground state.", "The crystal's relaxation moved far from the starting structure.", "Started from a learned potential's guess instead, DFT relaxes the crystal into another form, with space group Cm and 24.34 Å³ per atom, which is 151 meV per atom lower.", "Another structure of this formula, one from Alexandria in space group Cm too but with its atoms arranged differently, lies 151 meV per atom below the crystal.", "The gap in r²SCAN+U+rVV10 may be too narrow, but a U on Mo or W can also open a gap in a crystal that is really a metal."]}, "run_times": {"this_property": ["HSE06 single point with band energies, 2 runs (22 atoms, 3×3×3 k-mesh, bands at 10 k-points, spin-polarised): 1.8 to 2.0 min each on 32 vCPUs (Intel Xeon).", "PBEsol+U single point, 2 runs (22 atoms, 8 k-points, spin-polarised): 17 to 22 s each on 4 vCPUs (Intel Xeon).", "PBEsol+U search for the lowest filling of the orbitals (22 atoms, 8 k-points, spin-polarised, light settings): 11 min on 4 vCPUs (Intel Xeon).", "r²SCAN+U+rVV10 single point with independent-particle optics (22 atoms, 80 k-points, 231 bands, k·p interpolation between the k-points, spin-polarised): 3.3 min on 16 vCPUs (Intel Xeon).", "r²SCAN+U+rVV10 single point with independent-particle optics (22 atoms, 80 k-points, 1 k-point for the optics, 73 empty bands, spin-polarised): 3.4 min on 16 vCPUs (Intel Xeon).", "Together these used 4.6 vCPU-hours."]}}